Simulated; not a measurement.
{"formula": "Sc8RuBi2", "space_group": "Immm", "property": "plasma frequency and Fermi velocity", "method": {"name": "r²SCAN", "program": "The DFT code and BoltzTraP2 26.3.1", "known_error": "In our tests on 28 metals, its plasma frequencies missed the measured ones by 13% in the median and were mostly too high, most of all in the magnets Fe and FeSn, at 1.7 and 2.6 times the measured."}, "notes": ["BoltzTraP2 interpolated the bands from 826 irreducible k-points. The sums over the Fermi surface are at 300 K, without spin–orbit coupling, averaged over magnetic domains. The plasma frequency is Drude's, unscreened. All electrons are taken to have one mean free path λ, which isn't calculated. Correlations that make electrons heavier are left out.", "These are the figures of the magnetic order that is given, and can change much with that order."], "caution": "The crystal's structure or ground state is in some doubt; see the notes after the results.", "values": {"plasma_frequency_eV": 1.89, "rms_fermi_velocity_1e5_m_per_s": 2.11, "resistivity_times_mean_free_path_1e-16_ohm_m2": 32.5, "lowest_plasma_frequency_eV": 1.37, "highest_plasma_frequency_eV": 2.43, "resistivity_times_mean_free_path_along_best_axis_1e-16_ohm_m2": 21.0, "resistivity_times_mean_free_path_along_worst_axis_1e-16_ohm_m2": 50.1}, "structure": {"cell": {"a": 5.132, "b": 6.668, "c": 14.69}, "sites": [["Sc", "4g", 0, 0.2447, 0], ["Sc", "4i", 0, 0, 0.1805], ["Sc", "8l", 0, 0.2358, 0.3776], ["Ru", "2b", 0, 0.5, 0.5], ["Bi", "4j", 0.5, 0, 0.3125]], "relaxed_in": "r²SCAN", "starting_structure": "a calculated one from the Alexandria database"}, "ground_state": {"method": "r²SCAN", "program": "dft", "energy_above_hull_meV_per_atom": 117, "magnetic_order": "antiferromagnetic"}, "notes_on_the_results": {"notes": ["The plasma frequency is 2.43 eV along b, 1.70 along c and 1.37 along a, with a root mean square of 1.89. On their own k-mesh, these sums have 0.70 states per eV and atom at the Fermi level.", "The resistivity times λ is 21.0 × 10⁻¹⁶ Ω m² along b, 40.5 along c and 50.1 along a, with a harmonic mean of 32.5.", "The remaining notes are on the crystal's structure and ground state.", "Only some starts reach its moments, and DFT often gives such a metal moments that the real one lacks, so this one's may not be real.", "In its magnetic order, a distortion shifts atoms by up to 0.01 Å, which is averaged out in the structure that is given."]}, "run_times": {"this_property": ["r²SCAN single point with band energies, 8 runs (22 atoms, 240 k-points, spin-polarised): from 1.8 min (bands at 53 k-points) to 8.4 min (bands at 320 k-points) on 16 vCPUs, summing to 42 min.", "BoltzTraP2, band interpolation and Boltzmann transport, 4 runs (22 atoms, 28 bands): from 5 s (53 irreducible k-points) to 9 s (826 irreducible k-points) on 4 vCPUs (AMD EPYC), summing to 25 s.", "Together these used 11 vCPU-hours."]}}